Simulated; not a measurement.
{"formula": "ZnS", "space_group": "P3m1", "property": "relaxed structure and formation energy", "method": {"name": "r²SCAN", "program": "dft", "known_error": "On compounds other than oxides and halides in our tests, it missed measured formation enthalpies by 0.06 eV per atom and volumes by 1.6% on average. Its competing phases and elements may have used any of our builds. Put on one zero, their energies agreed within 0.13 meV per atom in nine of ten, but about one magnetic run in fifty ended in another state."}, "notes": ["A learned potential took the relaxation's first steps, and DFT finished it. No distortion of lower symmetry was looked for, except any that an order of spins or orbitals brings, so the crystal may be unstable against one.", "The hull is built from a list of measured and predicted phases of these elements, in the same method. Most of those were relaxed by a learned potential and then loosely by DFT, which in a few left the potential's cell as it was.", "A label such as Zn1 counts that element's sites, in the structure's order.", "The formation energy is relative to hcp Zn and orthorhombic S₈.", "The gap in r²SCAN is typically 20 to 30% too narrow, by our tests."], "structure": {"cell": {"a": 3.81, "c": 74.755}, "sites": [["Zn", "1a", 0, 0, 0], ["Zn", "1a", 0, 0, 0.0834], ["Zn", "1a", 0, 0, 0.1668], ["Zn", "1a", 0, 0, 0.2501], ["Zn", "1a", 0, 0, 0.3335], ["Zn", "1a", 0, 0, 0.4169], ["Zn", "1a", 0, 0, 0.5417], ["Zn", "1a", 0, 0, 0.7084], ["Zn", "1a", 0, 0, 0.8751], ["Zn", "1b", "1/3", "2/3", 0.1251], ["Zn", "1b", "1/3", "2/3", 0.2918], ["Zn", "1b", "1/3", "2/3", 0.4585], ["Zn", "1b", "1/3", "2/3", 0.5834], ["Zn", "1b", "1/3", "2/3", 0.6667], ["Zn", "1b", "1/3", "2/3", 0.7501], ["Zn", "1b", "1/3", "2/3", 0.8335], ["Zn", "1b", "1/3", "2/3", 0.9584], ["Zn", "1c", "2/3", "1/3", 0.0417], ["Zn", "1c", "2/3", "1/3", 0.2084], ["Zn", "1c", "2/3", "1/3", 0.3752], ["Zn", "1c", "2/3", "1/3", 0.5001], ["Zn", "1c", "2/3", "1/3", 0.625], ["Zn", "1c", "2/3", "1/3", 0.7918], ["Zn", "1c", "2/3", "1/3", 0.9167], ["S", "1a", 0, 0, 0.0312], ["S", "1a", 0, 0, 0.1146], ["S", "1a", 0, 0, 0.198], ["S", "1a", 0, 0, 0.2813], ["S", "1a", 0, 0, 0.3647], ["S", "1a", 0, 0, 0.4481], ["S", "1a", 0, 0, 0.573], ["S", "1a", 0, 0, 0.7397], ["S", "1a", 0, 0, 0.9063], ["S", "1b", "1/3", "2/3", 0.1563], ["S", "1b", "1/3", "2/3", 0.3231], ["S", "1b", "1/3", "2/3", 0.4897], ["S", "1b", "1/3", "2/3", 0.6146], ["S", "1b", "1/3", "2/3", 0.6979], ["S", "1b", "1/3", "2/3", 0.7813], ["S", "1b", "1/3", "2/3", 0.8647], ["S", "1b", "1/3", "2/3", 0.9896], ["S", "1c", "2/3", "1/3", 0.073], ["S", "1c", "2/3", "1/3", 0.2397], ["S", "1c", "2/3", "1/3", 0.4064], ["S", "1c", "2/3", "1/3", 0.5313], ["S", "1c", "2/3", "1/3", 0.6563], ["S", "1c", "2/3", "1/3", 0.8231], ["S", "1c", "2/3", "1/3", 0.948]], "relaxed_in": "r²SCAN", "before_relaxation": {"source": "a calculated one from the Materials Project", "space_group": "P3m1", "cell": {"a": 3.806, "c": 74.796}, "sites": [["Zn", "1a", 0, 0, 0], ["Zn", "1a", 0, 0, 0.0834], ["Zn", "1a", 0, 0, 0.1667], ["Zn", "1a", 0, 0, 0.25], ["Zn", "1a", 0, 0, 0.3334], ["Zn", "1a", 0, 0, 0.4167], ["Zn", "1a", 0, 0, 0.5417], ["Zn", "1a", 0, 0, 0.7084], ["Zn", "1a", 0, 0, 0.875], ["Zn", "1b", "1/3", "2/3", 0.125], ["Zn", "1b", "1/3", "2/3", 0.2917], ["Zn", "1b", "1/3", "2/3", 0.4584], ["Zn", "1b", "1/3", "2/3", 0.5833], ["Zn", "1b", "1/3", "2/3", 0.6667], ["Zn", "1b", "1/3", "2/3", 0.75], ["Zn", "1b", "1/3", "2/3", 0.8334], ["Zn", "1b", "1/3", "2/3", 0.9584], ["Zn", "1c", "2/3", "1/3", 0.0417], ["Zn", "1c", "2/3", "1/3", 0.2084], ["Zn", "1c", "2/3", "1/3", 0.375], ["Zn", "1c", "2/3", "1/3", 0.5], ["Zn", "1c", "2/3", "1/3", 0.625], ["Zn", "1c", "2/3", "1/3", 0.7917], ["Zn", "1c", "2/3", "1/3", 0.9167], ["S", "1a", 0, 0, 0.0312], ["S", "1a", 0, 0, 0.1145], ["S", "1a", 0, 0, 0.1979], ["S", "1a", 0, 0, 0.2812], ["S", "1a", 0, 0, 0.3645], ["S", "1a", 0, 0, 0.4479], ["S", "1a", 0, 0, 0.5729], ["S", "1a", 0, 0, 0.7396], ["S", "1a", 0, 0, 0.9062], ["S", "1b", "1/3", "2/3", 0.1562], ["S", "1b", "1/3", "2/3", 0.3229], ["S", "1b", "1/3", "2/3", 0.4896], ["S", "1b", "1/3", "2/3", 0.6145], ["S", "1b", "1/3", "2/3", 0.6979], ["S", "1b", "1/3", "2/3", 0.7812], ["S", "1b", "1/3", "2/3", 0.8646], ["S", "1b", "1/3", "2/3", 0.9895], ["S", "1c", "2/3", "1/3", 0.0729], ["S", "1c", "2/3", "1/3", 0.2396], ["S", "1c", "2/3", "1/3", 0.4063], ["S", "1c", "2/3", "1/3", 0.5312], ["S", "1c", "2/3", "1/3", 0.6562], ["S", "1c", "2/3", "1/3", 0.8229], ["S", "1c", "2/3", "1/3", 0.9479]]}}, "values": {"formation_energy_eV_per_atom": -0.981, "energy_above_hull_meV_per_atom": 0, "cohesive_energy_eV_per_atom": 3.19, "band_gap_eV": 2.73, "gap_is_direct": true, "least_direct_gap_eV": 2.73, "density_g_per_cm3": 4.13, "volume_Å3_per_atom": 19.57, "magnetic_order": "none", "dimensions_of_bonding": 3, "is_polar": true, "nearest_neighbours_Å": {"Zn–S": 2.33}, "neighbours": {"Zn1, Zn2, Zn3, Zn4, Zn5, Zn6, Zn7, Zn8, Zn9, Zn10, Zn11, Zn12, Zn13, Zn14, Zn15, Zn16, Zn17, Zn18, Zn19, Zn20, Zn21, Zn22, Zn23 and Zn24": "4 S at 2.33 to 2.34 Å [ZnS₄ tetrahedron]", "S1, S2, S3, S4, S5, S6, S7, S8, S9, S10, S11, S12, S13, S14, S15, S16, S17, S18, S19, S20, S21, S22, S23 and S24": "4 Zn at 2.33 to 2.34 Å"}, "shortest_distances_of_other_pairs_Å": {"Zn–Zn": 3.81}, "lowest_mixture_of_other_formulas": [{"formula": "ZnS2", "space_group": "Pa-3", "share_of_atoms": 0.75, "formation_energy_eV_per_atom": -0.51, "structure_is_from": "the Materials Project"}, {"formula": "Zn", "share_of_atoms": 0.25}], "energy_above_that_mixture_meV_per_atom": -598}, "measured": ["Measured on ZnS (phase not stated): band gap 3.7 eV (298 K).", "Measured on ZnS (β, F-43m): band gap 3.6 eV (0 K).", "Measured on ZnS (phase not stated): band gap 3.68 eV (300 K).", "Measured on ZnS (β (cubic)): band gap 3.6 eV (direct).", "Measured on ZnS (β, F-43m): band gap 3.54 eV (300 K).", "Measured on ZnS (phase not stated): cohesive energy 3.18 eV per atom (bulk 3D crystal).", "Measured on ZnS (zinc blende, F-43m): cohesive energy 609 kJ/mol.", "Measured on ZnS (phase not stated): cohesive energy 602 kJ/mol (heats of formation).", "Measured on ZnS (phase not stated): density 4100 kg/m³ (Ag-activated scintillator).", "Measured on ZnS (phase not stated): density 4.08 g/cm³.", "Measured on ZnS (α, P63mc): density 3.98 g/cm³ (300 K).", "Measured on ZnS (phase not stated): formation enthalpy -205.3 kJ/mol, or -1.064 eV/atom (298 K).", "Measured on ZnS (phase not stated): formation enthalpy -201 kJ/mol (298 K).", "Measured on ZnS (phase not stated): formation enthalpy -206 kJ/mol, or -1.068 eV/atom (298 K).", "Measured on ZnS (10-layer polytype, P63mc): volume 19.76 Å³/atom (diffraction).", "Measured on ZnS (P63mc): volume 19.81 Å³/atom (diffraction)."], "notes_on_the_results": {"notes": ["Through its 4 S, each Zn shares corners with 12 Zn (Zn–S–Zn 109 to 110°).", "Another structure of this formula, a measured one (COD 9000107) in space group F-43m, lies 1 meV per atom below the crystal, which counts as a tie, and has nearly the same volume.", "No moments survive from a start with parallel spins.", "The band gap is direct, at Γ."]}, "run_times": {"relaxation_and_ground_state": ["The learned potential PET-MAD, first guess at the structure, which DFT may not use (48 atoms): 13 s on 4 vCPUs (AMD EPYC).", "r²SCAN single point, 2 runs (48 atoms): 14 s (100 k-points) and 18 s (36 k-points, spin-polarised) on 16 vCPUs (AMD EPYC).", "r²SCAN relaxation (48 atoms, 36 k-points, 4 steps): 15 s on 16 vCPUs (AMD EPYC).", "r²SCAN single point with band energies, 2 runs (48 atoms, 36 k-points): 13 s (bands at 8 k-points) and 22 s (bands at 28 k-points) on 16 vCPUs (AMD EPYC).", "Together these used 23 vCPU-minutes."]}}